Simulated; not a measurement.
{"formula": "Ac3SnN", "space_group": "Pm-3m", "property": "electric field gradients and quadrupole couplings", "method": {"name": "r²SCAN+rVV10", "program": "dft", "known_error": "In our tests on 74 crystals, 83 quadrupole couplings of various elements lay typically 10% from the measured ones, and within 25% four times in five, though small ones can be far off."}, "notes": ["The gradients are for atoms at rest. Vzz is the tensor's principal value of largest size.", "Spin–orbit coupling is left out, which can move the gradients at and beside Sn. In our tests it moved some heavy elements' by next to nothing, and Bi's in Bi₂Se₃ by over half.", "We haven't compared a gradient at Ac with measurement, so the known error doesn't cover it."], "values": {"sites": {"Ac": {"Vzz_1e21_V_per_m2": -59.0, "asymmetry": 0.0, "Vzz_axis": "along ⟨100⟩ (towards a neighbouring N)"}, "Sn": {"Vzz_1e21_V_per_m2": 0.0}, "N": {"Vzz_1e21_V_per_m2": 0.0}}}, "structure": {"cell": {"a": 5.302}, "sites": [["Ac", "3c", 0, 0.5, 0.5], ["Sn", "1a", 0, 0, 0], ["N", "1b", 0.5, 0.5, 0.5]], "relaxed_in": "r²SCAN+rVV10", "starting_structure": "a calculated one from the Alexandria database"}, "ground_state": {"method": "r²SCAN+rVV10", "program": "dft", "energy_above_hull_meV_per_atom": 0, "magnetic_order": "none"}, "notes_on_the_results": {"notes": ["Among the atoms of Ac, Vzz lies along 3 different directions."]}, "run_times": {"this_property": ["r²SCAN+rVV10 single point with electric field gradients, 2 runs (5 atoms): 18 s (1,372 k-points) and 28 s (2,916 k-points) on 4 vCPUs (Intel Xeon)."]}}